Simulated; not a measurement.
{"formula": "P2Te4O13", "space_group": "P2_1/c", "property": "orbital make-up of the electronic states", "method": {"name": "r²SCAN+rVV10, with Löwdin's projections of the states", "program": "our DFT code", "known_error": "In our tests on 61 crystals, our DFT code and VASP agreed within 0.05 eV on a centre and 1 point on a share nine times in ten, but another choice of orbitals often changes a share by 10 to 60% of itself, and typically moves a centre by 0.1 eV, or by 0.3 for an early metal's d and 0.7 for a metal's p."}, "notes": ["Our DFT code projects the states on free atoms' orbitals, made orthogonal by Löwdin's method, and our own script averages over energy, so counts and shares are approximate.", "A shell's centre is the mean energy of the middle 80% of its filled states, over all its element's atoms, and its marks are the means around their 10% and 90% points. Its count includes its share of the bonds, so a formally empty shell has one too.", "What a shell has below the lowest energy that is counted, as in the 2s bands of N, O and F, is left out, so its count can be short.", "Energies are from the valence-band top, and states are counted down to −12 eV, or −17 for Te 5s. A shell may have gaps between its marks, so its centre is a mean and needn't be a level. Weight in a distant band can pull a mark far out, and the centre too.", "The shares of the highest filled and the lowest empty state are means over any states that are degenerate with them. Those within 0.3 eV can differ, since a flatter band nearby can outweigh that state.", "The rest of the states lies in shells that aren't named, such as most elements' outer s, or in no orbital, as between the atoms.", "These states are calculated without spin–orbit coupling, which would split Te 5p.", "The remaining notes are on the crystal's structure and ground state.", "The gap in r²SCAN+rVV10 is typically 20 to 30% too narrow, by our tests."], "structure": {"cell": {"a": 11.198, "b": 4.645, "c": 22.442, "beta": 117.17}, "sites": [["P", "4e", 0.1365, 0.2425, 0.4426], ["P", "4e", 0.3025, 0.2184, 0.1775], ["Te", "4e", 0.0091, 0.6916, 0.8106], ["Te", "4e", 0.1821, 0.737, 0.5598], ["Te", "4e", 0.3491, 0.7009, 0.925], ["Te", "4e", 0.4778, 0.1979, 0.8491], ["O", "4e", 0.0113, 0.0642, 0.3982], ["O", "4e", 0.0414, 0.6677, 0.2346], ["O", "4e", 0.1057, 0.1291, 0.9982], ["O", "4e", 0.1653, 0.0208, 0.9042], ["O", "4e", 0.182, 0.0141, 0.1292], ["O", "4e", 0.194, 0.5615, 0.8473], ["O", "4e", 0.2585, 0.0398, 0.4794], ["O", "4e", 0.2702, 0.1856, 0.7322], ["O", "4e", 0.3073, 0.0259, 0.6334], ["O", "4e", 0.3505, 0.5921, 0.5721], ["O", "4e", 0.4036, 0.6558, 0.3555], ["O", "4e", 0.4349, 0.0536, 0.203], ["O", "4e", 0.4353, 0.1551, 0.4246]], "relaxed_in": "r²SCAN+rVV10", "starting_structure": "a measured one from the Crystallography Open Database"}, "values": {"filled_shells": {"P 3p": {"electrons_per_atom": 1.0, "centre_eV": -5.6, "lower_mark_eV": -7.9, "upper_mark_eV": -2.7}, "Te 5s": {"electrons_per_atom": 1.5, "centre_eV": -8.5, "lower_mark_eV": -12.1, "upper_mark_eV": -1.0}, "Te 5p": {"electrons_per_atom": 1.8, "centre_eV": -5.08, "lower_mark_eV": -8.1, "upper_mark_eV": -1.4}, "O 2p": {"electrons_per_atom": 5.0, "centre_eV": -3.34, "lower_mark_eV": -7.3, "upper_mark_eV": -1.1}}, "shares_within_0.3_eV_of_the_valence_band_top_percent": {"O 2p": 72, "Te 5s": 14, "Te 5p": 11, "the rest": 2}, "shares_within_0.3_eV_of_the_conduction_band_bottom_percent": {"Te 5p": 64, "O 2p": 18, "P 3p": 1, "Te 5s": 1, "the rest": 16}, "shares_of_the_highest_filled_state_percent": {"O 2p": 73, "Te 5s": 15, "Te 5p": 11, "the rest": 2}, "shares_of_the_lowest_empty_state_percent": {"Te 5p": 64, "O 2p": 17, "P 3p": 1, "Te 5s": 1, "the rest": 17}}, "ground_state": {"method": "r²SCAN+rVV10", "program": "our DFT code", "energy_above_hull_meV_per_atom": 0, "magnetic_order": "none"}, "run_times": {"this_property": ["Our DFT code, r²SCAN+rVV10 single point with density of states (76 atoms, 54 k-points, 180-point k-mesh for the density of states): 7.4 min on 16 vCPUs (AMD EPYC)."]}}